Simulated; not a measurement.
{"formula": "Mg2Pd3O8", "space_group": "C2/m", "property": "electric field gradients and quadrupole couplings", "method": {"name": "r²SCAN", "program": "dft", "known_error": "In our tests on 74 crystals, 83 quadrupole couplings of various elements lay typically 10% from the measured ones, and within 25% four times in five, though small ones can be far off."}, "notes": ["The gradients are for atoms at rest. Vzz is the tensor's principal value of largest size. A coupling is the size of eQVzz/h, for the isotope's tabulated quadrupole moment Q (Stone, IAEA, INDC(NDS)-0833, 2021). A site's number counts its element's sites in the structure's order.", "The remaining notes are on the crystal's structure and ground state.", "In our tests on compounds of Rh, Ir, Pd, Pt or Au with oxygen or a halogen, the gap in r²SCAN was typically 30 to 50% narrower than HSE06's, which may itself be too wide."], "caution": "Some of these results are doubtful; see the notes after them.", "structure": {"cell": {"a": 9.783, "b": 5.93, "c": 5.168, "beta": 101.35}, "sites": [["Mg", "4i", 0.294, 0, 0.9124], ["Pd", "2a", 0, 0, 0], ["Pd", "4h", 0, 0.252, 0.5], ["O", "4i", 0.1061, 0, 0.3696], ["O", "4i", 0.3928, 0, 0.6151], ["O", "8j", 0.122, 0.228, 0.8628]], "relaxed_in": "r²SCAN", "starting_structure": "a calculated one from the Alexandria database"}, "values": {"sites": {"Mg": {"Vzz_1e21_V_per_m2": 0.78, "asymmetry": 0.19, "Vzz_axis": "at 43° to its shortest bond (to O)", "isotope": "25Mg", "quadrupole_coupling_size_MHz": 3.77, "highest_NQR_line_MHz": 1.12}, "Pd1": {"Vzz_1e21_V_per_m2": null}, "Pd2": {"Vzz_1e21_V_per_m2": null}, "O1": {"Vzz_1e21_V_per_m2": -4.83, "asymmetry": 0.39, "isotope": "17O", "quadrupole_coupling_size_MHz": 2.99, "highest_NQR_line_MHz": 0.872}, "O2": {"Vzz_1e21_V_per_m2": -15.9, "asymmetry": 0.31, "isotope": "17O", "quadrupole_coupling_size_MHz": 9.83, "highest_NQR_line_MHz": 2.89}, "O3": {"Vzz_1e21_V_per_m2": -12.0, "asymmetry": 0.34, "isotope": "17O", "quadrupole_coupling_size_MHz": 7.44, "highest_NQR_line_MHz": 2.18}}}, "ground_state": {"method": "r²SCAN", "program": "dft", "energy_above_hull_meV_per_atom": 32, "magnetic_order": "none"}, "notes_on_the_results": {"notes": ["In 10²¹ V/m², Vzz comes out as −1.37 (asymmetry 0.54) at Pd1 and −1.39 (asymmetry 0.84) at Pd2. That isn't given as a value, since it's what is left of large parts that cancel, on which our codes have disagreed.", "Where the asymmetry is near 1, Vzz's sign and axis say little."]}, "run_times": {"this_property": ["r²SCAN single point with electric field gradients (13 atoms, 288 k-points): 18 s on 4 vCPUs (AMD EPYC)."]}}